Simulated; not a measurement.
{"formula": "Fe5Co", "space_group": "P2/m", "property": "Bader charges", "method": {"name": "r²SCAN, with Bader's analysis of the density", "program": "our DFT code", "known_error": "In our tests on over 100 crystals, our DFT code's and VASP's mean charges of an element differed by 0.01 e in the median, and by about 0.3 e at most, in perchlorates, where our DFT code's match a calculation with all the electrons."}, "notes": ["Sites are numbered by element in the order of the structure's list, and are given only where an element's atoms differ by 0.05 e or more.", "A Bader charge is not an oxidation state: in a salt it's usually smaller, and in an alloy it also counts how the atoms share the space.", "Our own script averages the atoms' charges, and gives any maximum of the density on a bond between two like atoms of a non-metal or metalloid to those atoms.", "Electrons between the atoms, as in an electride, count as an atom's unless the density has a maximum there.", "The remaining notes are on the crystal's structure and ground state.", "r²SCAN puts the magnetic metals Cr, Fe and Co too low in energy beside many of their compounds, so one that has been made can seem unstable, most of all where that element is among its competing phases.", "r²SCAN can give a metal moments that are too large, or that the real one lacks, and can choose the wrong order."], "caution": "The crystal's structure or ground state is in some doubt; see the notes after the results.", "structure": {"cell": {"a": 2.48, "b": 4.02, "c": 6.953, "beta": 90.43}, "sites": [["Fe", "1a", 0, 0, 0], ["Fe", "2m", 0.3212, 0, 0.3351], ["Fe", "2n", 0.3297, 0.5, 0.8315], ["Co", "1f", 0, 0.5, 0.5]], "relaxed_in": "r²SCAN", "starting_structure": "a calculated one from the Alexandria database"}, "values": {"mean_charges_e": {"Fe": 0.04, "Co": -0.2}, "charges_of_unlike_sites_e": {"Fe1": 0.0, "Fe2": 0.06, "Fe3": 0.03}, "mean_basin_volumes_Å3": {"Fe": 11.5, "Co": 11.8}}, "ground_state": {"method": "r²SCAN", "program": "our DFT code", "energy_above_hull_meV_per_atom": 22, "magnetic_order": "ferromagnetic"}, "notes_on_the_results": {"notes": ["The remaining notes are on the crystal's structure and ground state.", "Another structure of this formula, one from Alexandria in space group Cmmm, lies 17 meV per atom below the crystal."]}, "run_times": {"this_property": ["Our DFT code, r²SCAN single point with Bader charges (6 atoms, 1,260 k-points, spin-polarised): 51 s on 16 vCPUs (AMD EPYC)."]}}